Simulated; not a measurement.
{"formula": "RbKOsF6", "space_group": "P312", "property": "effective masses", "method": {"name": "r²SCAN without spin–orbit coupling or phonons, as the bare bands' conductivity masses, averaged over each edge's carriers at 300 K", "program": "The DFT code and BoltzTraP2 26.3.1"}, "notes": ["A carrier's mass is the harmonic mean over directions.", "The distance to the next band is the least at one k-point, among the states within 0.1 eV of the edge.", "The masses are averaged over magnetic domains.", "A density-of-states mass is that of one band with both spins which would hold as many carriers.", "Spin–orbit coupling on its heavy atoms can change the masses markedly.", "The moments are held in their order, which a real crystal may have lost at 300 K. Another order, even of nearly the same energy, can halve or double a heavy mass.", "Values are capped at 50 mₑ. A heavier mass is only rough, and the interpolation's noise can make it far too light.", "The remaining notes are on the crystal's structure and ground state.", "The magnetic orders were compared without spin–orbit coupling, which is strong on Os, and can change which is lowest.", "r²SCAN can choose the wrong magnetic order, or give one to a crystal that really has none."], "caution": "Some of these results are doubtful; see the notes after them.", "values": {"electron_mass_mₑ": "over 50", "electron_masses_by_direction_mₑ": {"in the ab plane": "over 50", "along c": "over 50"}, "electron_density_of_states_mass_mₑ": 22, "effective_density_of_conduction_states_at_300_K_per_cm3": 2.7e+21, "conduction_bottom_at": "M", "distance_to_the_next_conduction_band_of_its_spin_eV": 0.0, "distance_to_the_conduction_bottom_of_the_other_spin_eV": 2.26, "hole_mass_mₑ": "over 50", "hole_masses_by_direction_mₑ": {"in the ab plane": "over 50", "along c": 46}, "hole_density_of_states_mass_mₑ": 16, "effective_density_of_valence_states_at_300_K_per_cm3": 1.6e+21, "valence_top_at": "M", "distance_to_the_next_valence_band_of_its_spin_eV": "over 3", "distance_to_the_valence_top_of_the_other_spin_eV": 0.61}, "structure": {"cell": {"a": 6.238, "c": 5.433}, "sites": [["Rb", "1a", 0, 0, 0], ["K", "1d", "1/3", "2/3", 0.5], ["Os", "1f", "2/3", "1/3", 0.5], ["F", "6l", 0.4092, 0.0767, 0.7058]], "relaxed_in": "r²SCAN", "starting_structure": "a calculated one from the Alexandria database"}, "ground_state": {"method": "r²SCAN", "program": "dft", "energy_above_hull_meV_per_atom": 55, "magnetic_order": "ferromagnetic", "kind_of_order_is_decided_in_this_method": false}, "notes_on_the_results": {"notes": ["Electrons, whose edge lies at M: 110 mₑ in the ab plane and 76 along c, with a harmonic mean of 96. Their density-of-states mass, that of one band with both spins which would hold as many carriers as all their valleys do, is 22.4 mₑ. At the edge's own wavevector, the next band of its spin lies 0.05 eV higher. Among the states within 0.1 eV of the edge, that vertical distance falls to zero. The other spin's edge lies about 2.26 eV higher.", "Holes, whose edge lies at M: 120 mₑ in the ab plane and 45.8 along c, with a harmonic mean of 77. Their density-of-states mass, that of one band with both spins which would hold as many carriers as all their valleys do, is 15.7 mₑ. At the edge's own wavevector, the next band of its spin lies 4.48 eV lower. Among the states within 0.1 eV of the edge, that vertical distance falls to about 4.39 eV. The other spin's edge lies about 0.61 eV lower.", "The gap of these bands, 0.72 eV, is well under HSE06's, 2.29, so their edges may be other states than the real ones, or have other shapes.", "The remaining notes are on the crystal's structure and ground state.", "The magnetic order is undecided, since the lowest states are too close to rank with confidence.", "A distortion to a lower symmetry strains the crystal by up to 0.7% and shifts atoms by up to 0.04 Å, which is averaged out in the structure that is given.", "Without a U, the gap in r²SCAN of a compound with moments on an open d shell can be several times too narrow.", "By the formula's charges, its Os has four 5d electrons, and in an octahedron spin–orbit coupling usually leaves such an ion with no moment (J = 0). So the real crystal may well have no moments on Os, and no order of them. In our tests K₂OsBr₆ and Ba₂YIrO₆ kept their moments even with the coupling, though both are really non-magnetic (Warzanowski et al., doi:10.1103/PhysRevB.108.125120, 2023; and Hammerath et al., arXiv:1707.06027, 2017)."], "on_the_method": {"known_error": "We have no test on magnets or on bands as narrow as its electrons' and holes', whose masses depend strongly on the functional, and whose real carriers often hop as small polarons."}}, "run_times": {"this_property": ["r²SCAN single point with band energies, 4 runs (9 atoms, 216 k-points, spin-polarised): from 9 s (bands at 36 k-points) to 61 s (bands at 320 k-points) on 16 vCPUs, summing to 2.3 min.", "BoltzTraP2, band interpolation and Boltzmann transport (9 atoms, 3 bands, 88 irreducible k-points): 3 s on 4 vCPUs (Intel Xeon).", "Together these used 36 vCPU-minutes."]}}